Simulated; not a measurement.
{"fragment": "SiH2Cl", "formula": "SiH2Cl", "covered_by": "CH3*, 12 in the cell, or 7.8 a nm²", "face": "NbSi₂(10-12)", "about": "Part of a network of reactions for the thermal atomic layer deposition of NbSi2 on itself. The slab was cut from the crystal at rev-vdW-DF2's lattice (a = 4.810, c = 6.607 Å), and is 7.6 Å thick, with its lowest 52% of atoms held and Si outermost. In rev-vdW-DF2 it had the lowest surface energy, by only 1 to 3%, of 24 endings of 6 low-index faces that aren't polar, each in its smallest cell, at chemical potentials midway between those of the film's equilibria with its two neighbouring solids. In rev-vdW-DF2's tests of this slab with Cl, CO and an adatom, a finer k-mesh than the energies' moved an energy of adsorption by up to 0.006 eV (0.5%), a wider cell (where the site was the same) by 0.01 eV (1.0%), and more held layers by 0.03 eV (2.5%), where the percentages are of those energies' mean size.", "method": "Plane-wave PAW DFT in our DFT code. rev-vdW-DF2 made the structures and vibrations, from starts that learned potentials proposed, and r²SCAN+rVV10, optB88-vdW and RPBE are single points on those structures. optB88-vdW is close kin to rev-vdW-DF2, so their agreement shows little. RPBE has no dispersion, so it binds large fragments too weakly, to the slab and to each other. A star marks what is adsorbed. Energies are electronic, with no zero-point energy unless they say so. PET-MAD ran with D3 dispersion. The slab is Nb27Si60, with its lowest 45 atoms held, in a cell of 1.53 nm² by 25 Å, with a dipole correction. Its k-mesh is 2×2 shifted for structures and 3×3 shifted for energies, which are extrapolated from a Gaussian smearing of 0.2 eV. Each energy had a search for lower electronic states. rev-vdW-DF2's also tested for a magnet, and the other methods have spin only where it found one. In a bond or a structure the slab's atoms are marked (s) and the layer's (l), and z is from the slab's highest atom under the layer alone. Atoms count as bonded within 1.22 times the sum of their covalent radii plus 0.1 Å, and hollows of different stacking aren't told apart. Wavenumbers are with the slab held still, so by the reduced mass the stretch of a bond to one of its atoms is too low, by up to about half where that atom is much the lighter. The layer is held still too, so the stretch of a heavy atom's bond to one of its light atoms can be several times too low. The layer's copies are spectators, and whatever the equation names is added to them. Every structure has that same count, which stay whole on the slab but are arranged anew, and its energy is taken against the layer alone, as its own search arranged it, which needn't be the lowest way. What is added can squeeze the spectators into the rest of a small cell, which can cost more than on a wide face at this coverage. Only a metal atom that is added, bare or in a complex, may bond to spectators, and not if one of its ligands is their like. Any other bond to one counts as another species, and so as another step. Whether such a layer would form, or last at a process's temperature, isn't tested here.", "the_layer_alone_in_rev-vdW-DF2": {"copies_by_their_bonds": {"C to 1 Si": 6, "C to 1 Nb and 1 Si; H to 1 Nb": 5, "C to 1 Nb": 1}, "it_rebuilds_the_face": "It moves atoms of the slab by up to about 1.5 Å."}, "known_errors": ["Against 9 binding energies of H, O and small molecules on Ru, Rh and Ir, derived from measurements, the mean absolute error was 0.33 eV (29% of the mean size) in rev-vdW-DF2, 0.49 (43%) in r²SCAN+rVV10, 0.33 (29%) in optB88-vdW and 0.29 (25%) in RPBE. In rev-vdW-DF2, all of them were too strong. RPBE's error is mostly that of NH₃ and two alkanes, which it binds too weakly or not at all. In rev-vdW-DF2, 7 differences between them of over 0.2 eV (0.61 on average) were 25% off, and 100% had the right sign. So rev-vdW-DF2 missed our pass mark (0.2 eV and 25%, with differences under 50% off and 85% right in sign). Trends between faces are barely tested. No measured case had a halogen, a precursor or a large ligand, or was on Mo or a compound.", "That check is of clean faces. Among spectators only two values were checked, water's binding among O on Ru and CO's barrier to burning among O on Rh (with 0.44 of a layer, against the measured 0.5), and the mean absolute error was 0.18 eV (20% of the mean size) in rev-vdW-DF2, 0.33 (37%) in r²SCAN+rVV10, 0.18 (21%) in optB88-vdW and 0.27 (30%) in RPBE. These are too few for a pass.", "A lower arrangement may exist. A fragment that is no step's reactant has seldom had such a start.", "Of 161 random states and tops on covered faces, a search twice as long from another seed found one lower by over 0.1 eV for 29 (18%), by 1.12 eV at most, and only a higher one for 25. It found one for 1 of the 2 that had none.", "In 14 random cases with no spin in the narrower cells, VASP's r²SCAN+rVV10 gave the saddles' heights over their two ends within 0.008 eV of this program's on average (1.0% of their mean size), and 0.04 eV at worst."], "search": "The learned potential PET-MAD relaxed 118 starts, and then 64 changes to the lowest. Some were set aside, as it broke up (6 starts); one of the slab's atoms left its site (3 starts); two spectators came within bonding distance (2 starts); a spectator rose out of contact with the slab (1 start). Another learned potential relaxed the lowest again. DFT relaxed 5 of the proposed structures.", "reaction": "SiH4(g) + HCl(g) → SiH2Cl* + 1.5 H2(g)", "its_energy_eV": {"covered": {"rev-vdW-DF2": -1.1, "r²SCAN+rVV10": -1.09, "optB88-vdW": -0.94, "RPBE": -0.06, "range": "1.04 eV, 130% of their mean size (0.16 eV without RPBE)", "signs": "agree"}, "clean": {"rev-vdW-DF2": -1.79, "r²SCAN+rVV10": -1.85, "optB88-vdW": -1.6, "RPBE": -1.02}}, "rise_from_the_clean_face_eV": {"rev-vdW-DF2": 0.69, "r²SCAN+rVV10": 0.76, "optB88-vdW": 0.66, "RPBE": 0.96, "range": "0.30 eV, 39% of their mean size (0.10 eV without RPBE)", "signs": "agree"}, "in_rev-vdW-DF2": {"bonded": "Si to 2 Nb and 1 Si; H to 1 Nb", "bonded_on_the_clean_face": "Si to 2 Nb and 2 Si; H to 1 Nb (×2)", "bonds_to_the_slab_Å": {"Si1–Nb(s)": [2.62, 2.65], "Si1–Si(s)": [2.73], "H2–Nb(s)": [1.88]}, "own_bonds_Å": {"Si1–H2": 1.7, "Si1–H3": 1.5, "Si1–Cl4": 2.17}, "bader_charge_e": -0.61, "bader_charges_e": {"Si1": 1.34, "H2": -0.56, "H3": -0.65, "Cl4": -0.74}, "work_function_eV": {"the_layer_alone": 3.68, "with_it": 3.9}, "wavenumbers_cm-1": "82 105 148 218 273 406 502 562 781 1112 1536 2097", "to_the_nearest_spectators_Å": ["H3–C(l) 2.39", "Cl4–H(l) 2.67", "Cl4–H(l) 2.75"], "structure_Å": "Si1 0.00 0.00 -0.09; H2 1.34 -1.04 -0.04; H3 0.64 1.26 0.42; Cl4 -0.41 -0.75 1.91; Nb(s) -1.53 0.01 -2.24; Nb(s) 1.49 -1.16 -1.90; Si(s) -0.96 -2.31 -1.20; C(l) 0.72 3.17 1.85; H(l) -2.94 0.06 1.56; H(l) -1.21 -3.28 1.17"}, "notes_on_the_results": {"doubts": ["SiH2Cl*, with the layer, moves an atom of the slab by about 1.49 Å, so it doesn't simply lie on the face as that was cut."]}, "run_times": ["a search for a fragment's layers with the learned potential PET-MAD (167 atoms): 6,294 s on 16 vCPUs (AMD EPYC).", "anneals by molecular dynamics, and relaxations with a learned potential, and not DFT (135 atoms): 96 s on one shared H100.", "relaxations with a learned potential, and not DFT, 2 runs (135 to 139 atoms): 2 s each on one shared H100.", "rev-vdW-DF2 relaxation of a slab in our DFT code, 10 runs (135 to 139 atoms): 113 to 531 s each on 16 vCPUs (AMD EPYC, Intel Xeon).", "rev-vdW-DF2 single point on a slab in our DFT code, with a search for lower electronic states, 4 runs (135 to 139 atoms): 59 to 786 s each on 16 vCPUs (AMD EPYC, Intel Xeon).", "a search for a fragment's poses with the learned potential PET-MAD (91 atoms): 195 s on 16 vCPUs (AMD EPYC).", "a search for a fragment's poses among spectators with the learned potential PET-MAD (139 atoms): 970 s on 16 vCPUs (AMD EPYC).", "r²SCAN+rVV10 single point on a slab in our DFT code, with a search for lower electronic states, 2 runs (135 to 139 atoms): 246 to 252 s each on 16 vCPUs (AMD EPYC, Intel Xeon).", "optB88-vdW single point on a slab in our DFT code, with a search for lower electronic states, 2 runs (135 to 139 atoms): 63 to 78 s each on 16 vCPUs (AMD EPYC).", "RPBE single point on a slab in our DFT code, with a search for lower electronic states, 2 runs (135 to 139 atoms): 56 to 64 s each on 16 vCPUs (AMD EPYC, Intel Xeon).", "rev-vdW-DF2 force constants of an adsorbate by finite differences in our DFT code (139 atoms): 490 s on 16 vCPUs (Intel Xeon)."]}